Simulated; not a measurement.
{"formula": "Ni2NbBO6", "space_group": "Pnma", "property": "phonon spectrum", "method": {"name": "harmonic phonons by finite displacements in r²SCAN+U", "program": "The DFT code for the forces and phonopy 4.13 for the interpolation, with our own scripts for the force constants and sums", "known_error": "In our tests of r²SCAN on magnetic insulators, mostly with a U, the highest optical frequency at Γ, without any longitudinal shift, was typically 1% from the measured one and at worst 35% (17 crystals), and the entropy, which lacks the spins' part, up to 22% too low (4)."}, "notes": ["The force constants are from frozen waves at 8 distinct wavevectors, on a superlattice that is at least 8 Å across.", "The LO–TO splitting is from Born charges and ε∞ found by perturbation theory with PBEsol+U, on the crystal as relaxed in PBEsol+U, with a U of 6.2 eV on Ni, so the longitudinal modes and the highest frequency are less sure than the rest.", "The optical frequencies at Γ are without the shift of the longitudinal modes.", "On a superlattice under 10 Å across the displacements may be off by 5% or more, since it has few of the long waves on which they rest.", "The sums over the modes are given whether or not the crystal survives to each temperature, and leave out anharmonicity, thermal expansion and the spins' part.", "An instability between the calculated wavevectors could be missed, as could a weak one to a uniform strain.", "The Debye temperature is that of a Debye spectrum with the same mean frequency, and can lie far from the usual one, which rests on the sound waves.", "The dispersion's lines are in the reciprocal axes of the conventional cell, and run from Γ up to the wave that doubles the primitive cell. A point with * is interpolated, which is least sure for the lowest branches, and can make a real mode imaginary. At ζ = 0 the longitudinal modes have their shift for that direction. On a superlattice under 10 Å across, a low mode with * can be off by half or more, as one was in our test of HfVGe. Only the lowest and the highest modes are listed, and … stands for the rest.", "Wavevectors q are in the reciprocal axes of the conventional cell.", "The remaining notes are on the crystal's structure and ground state.", "In our tests on oxides of divalent Mn or Ni, the gap in r²SCAN with a U was mostly too narrow, by up to 1.8 eV.", "r²SCAN+U can choose the wrong magnetic order, or give one to a crystal that really has none."], "structure": {"cell": {"a": 10.091, "b": 8.633, "c": 4.496}, "sites": [["Ni", "8d", 0.1354, 0.0701, 0.0207], ["Nb", "4c", 0.4195, 0.25, 0.0251], ["B", "4c", 0.2261, 0.25, 0.5909], ["O", "4c", 0.0844, 0.25, 0.7168], ["O", "4c", 0.2271, 0.25, 0.2721], ["O", "8d", 0.0393, 0.5836, 0.7587], ["O", "8d", 0.2081, 0.6158, 0.2404]], "relaxed_in": "r²SCAN+U (U = 2.4 eV on Ni)", "starting_structure": "a measured one from the Crystallography Open Database"}, "values": {"has_imaginary_modes": false, "highest_frequency_cm-1": 1102, "optical_frequencies_at_gamma_cm-1": [106, 107, 124, 126, 132, 150, 151, 157, 157, 159, 168, 172, 172, 185, 189, 191, 196, 203, 204, 211, 221, 222, 223, 225, 230, 235, 236, 240, 244, 260, 263, 269, 270, 277, 287, 293, 301, 304, 305, 307, 308, 313, 317, 334, 337, 341, 342, 343, 345, 346, 347, 355, 368, 373, 378, 383, 383, 389, 389, 392, 392, 398, 413, 419, 426, 429, 439, 441, 444, 450, 452, 452, 466, 494, 494, 512, 512, 516, 516, 518, 519, 595, 597, 600, 609, 632, 636, 647, 687, 695, 701, 703, 706, 707, 708, 741, 741, 744, 778, 780, 798, 827, 832, 833, 840, 850, 858, 861, 871, 887, 893, 911, 949, 1012, 1013, 1022, 1024], "highest_longitudinal_frequency_at_gamma_cm-1": 1102, "frequencies_at_zone_boundary_cm-1": {"q = (1/2, 0, 0)": [59, 59, 70, 70, 124, 124, 135, 135, 147, 147, 150, 150, 166, 166, 171, 171, 179, 179, 187, 187, 201, 201, 210, 210, 220, 220, 231, 231, 237, 237, 249, 249, 263, 263, 273, 273, 283, 283, 293, 293, 304, 304, 316, 316, 321, 321, 327, 327, 337, 337, 347, 347, 347, 347, 372, 372, 380, 380, 381, 381, 393, 393, 396, 396, 407, 407, 426, 426, 434, 434, 443, 443, 444, 444, 492, 492, 494, 494, 517, 517, 517, 517, 520, 520, 596, 596, 605, 605, 634, 634, 667, 667, 698, 698, 703, 703, 719, 719, 741, 741, 786, 786, 788, 788, 831, 831, 851, 851, 860, 860, 862, 862, 905, 905, 933, 933, 1013, 1013, 1024, 1024], "q = (0, 1/2, 0)": [72, 72, 79, 79, 125, 125, 130, 130, 149, 149, 152, 152, 153, 153, 178, 178, 195, 195, 196, 196, 201, 201, 206, 206, 220, 220, 230, 230, 236, 236, 245, 245, 261, 261, 265, 265, 282, 282, 285, 285, 303, 303, 322, 322, 329, 329, 334, 334, 334, 334, 355, 355, 361, 361, 362, 362, 372, 372, 384, 384, 385, 385, 394, 394, 404, 404, 435, 435, 435, 435, 441, 441, 449, 449, 451, 451, 505, 505, 505, 505, 514, 514, 519, 519, 598, 598, 606, 606, 642, 642, 656, 656, 696, 696, 705, 705, 727, 727, 741, 741, 771, 771, 788, 788, 832, 832, 843, 843, 847, 847, 885, 885, 902, 902, 952, 952, 1017, 1017, 1018, 1018], "q = (1/2, 1/2, 0)": [93, 93, 93, 93, 110, 110, 110, 110, 162, 162, 162, 162, 179, 179, 179, 179, 185, 185, 185, 185, 197, 197, 197, 197, 211, 211, 211, 211, 248, 248, 248, 248, 262, 262, 262, 262, 287, 287, 287, 287, 311, 311, 311, 311, 328, 328, 328, 328, 344, 344, 344, 344, 360, 360, 360, 360, 379, 379, 379, 379, 400, 400, 400, 400, 415, 415, 415, 415, 438, 438, 438, 438, 460, 460, 460, 460, 506, 506, 506, 506, 518, 518, 518, 518, 601, 601, 601, 601, 647, 647, 647, 647, 700, 700, 700, 700, 732, 732, 732, 732, 782, 782, 782, 782, 840, 840, 840, 840, 862, 862, 862, 862, 928, 928, 928, 928, 1018, 1018, 1018, 1018], "q = (1/2, 0, 1/2)": [108, 108, 138, 138, 141, 141, 143, 143, 161, 161, 165, 165, 174, 174, 175, 175, 176, 176, 184, 184, 193, 193, 217, 217, 218, 218, 222, 222, 225, 225, 248, 248, 273, 273, 277, 277, 277, 277, 283, 283, 286, 286, 291, 291, 304, 304, 306, 306, 331, 331, 349, 349, 362, 362, 379, 379, 380, 380, 383, 383, 394, 394, 395, 395, 412, 412, 421, 421, 422, 422, 434, 434, 435, 435, 441, 441, 527, 527, 539, 539, 547, 547, 551, 551, 599, 599, 601, 601, 634, 634, 645, 645, 676, 676, 690, 690, 715, 715, 740, 740, 741, 741, 786, 786, 816, 816, 834, 834, 856, 856, 880, 880, 884, 884, 885, 885, 1086, 1086, 1090, 1090], "q = (0, 0, 1/2)": [109, 109, 133, 133, 140, 140, 141, 141, 158, 158, 170, 170, 172, 172, 179, 179, 180, 180, 192, 192, 194, 194, 206, 206, 214, 214, 229, 229, 232, 232, 238, 238, 268, 268, 268, 268, 279, 279, 280, 280, 294, 294, 295, 295, 307, 307, 309, 309, 328, 328, 341, 341, 366, 366, 377, 377, 378, 378, 385, 385, 394, 394, 395, 395, 411, 411, 421, 421, 423, 423, 430, 430, 436, 436, 452, 452, 529, 529, 538, 538, 546, 546, 550, 550, 597, 597, 604, 604, 630, 630, 648, 648, 675, 675, 691, 691, 715, 715, 733, 733, 750, 750, 786, 786, 814, 814, 834, 834, 849, 849, 883, 883, 886, 886, 886, 886, 1081, 1081, 1094, 1094], "q = (0, 1/2, 1/2)": [122, 122, 122, 122, 145, 145, 151, 151, 156, 156, 164, 164, 174, 174, 181, 181, 186, 186, 186, 186, 192, 192, 200, 200, 223, 223, 225, 225, 232, 232, 237, 237, 268, 268, 269, 269, 280, 280, 285, 285, 286, 286, 297, 297, 306, 306, 307, 307, 335, 335, 336, 336, 361, 361, 378, 378, 379, 379, 381, 381, 399, 399, 400, 400, 404, 404, 412, 412, 429, 429, 430, 430, 444, 444, 453, 453, 527, 527, 528, 528, 545, 545, 555, 555, 601, 601, 602, 602, 633, 633, 650, 650, 673, 673, 680, 680, 731, 731, 747, 747, 747, 747, 751, 751, 828, 828, 837, 837, 850, 850, 877, 877, 883, 883, 892, 892, 1084, 1084, 1090, 1090], "q = (1/2, 1/2, 1/2)": [128, 128, 128, 128, 139, 139, 139, 139, 160, 160, 160, 160, 176, 176, 176, 176, 186, 186, 186, 186, 199, 199, 199, 199, 221, 221, 221, 221, 239, 239, 239, 239, 273, 273, 273, 273, 280, 280, 280, 280, 290, 290, 290, 290, 305, 305, 305, 305, 335, 335, 335, 335, 371, 371, 371, 371, 382, 382, 382, 382, 395, 395, 395, 395, 414, 414, 414, 414, 431, 431, 431, 431, 440, 440, 440, 440, 529, 529, 529, 529, 550, 550, 550, 550, 602, 602, 602, 602, 643, 643, 643, 643, 677, 677, 677, 677, 737, 737, 737, 737, 751, 751, 751, 751, 830, 830, 830, 830, 868, 868, 868, 868, 885, 885, 885, 885, 1087, 1087, 1087, 1087]}, "dispersion_cm-1": {"(ζ, 0, 0)": {"ζ = 0": [0, 0, 0, 106, 107, 124, 130, 132, 150, 151, 157, 157, 159, 168, 172, 172, 185, "…", 949, 1012, 1013, 1024, 1024], "ζ = 1/4*": [30, 36, 64, 85, 101, 122, 133, 147, 148, 154, 155, 156, 163, 164, 174, "…", 945, 1012, 1013, 1024, 1024], "ζ = 1/2": [59, 59, 70, 70, 124, 124, 135, 135, 147, 147, 150, 150, 166, 166, 171, 171, 179, 179, 187, 187, 201, 201, 210, 210, 220, 220, 231, 231, 237, 237, "…", 862, 862, 905, 905, 933, 933, 1013, 1013, 1024, 1024]}, "(0, ζ, 0)": {"ζ = 0": [0, 0, 0, 106, 107, 124, 126, 132, 150, 151, 157, 157, 159, 168, 172, 185, 185, 189, "…", 949, 1012, 1013, 1022, 1024], "ζ = 1/4*": [36, 41, 69, 105, 106, 118, 129, 134, 135, 153, 154, 157, 161, 172, 178, "…", 951, 1014, 1014, 1021, 1022], "ζ = 1/2": [72, 72, 79, 79, 125, 125, 130, 130, 149, 149, 152, 152, 153, 153, 178, 178, 195, 195, 196, 196, 201, 201, 206, 206, 220, 220, 230, 230, 236, 236, "…", 885, 885, 902, 902, 952, 952, 1017, 1017, 1018, 1018]}, "(0, 0, ζ)": {"ζ = 0": [0, 0, 0, 106, 107, 124, 126, 132, 150, 151, 157, 157, 159, 168, 172, 172, 185, "…", 949, 1012, 1022, 1024, 1102], "ζ = 1/4*": [77, 78, 114, 122, 124, 130, 140, 146, 152, 152, 159, 161, 162, 168, 168, "…", 925, 1053, 1057, 1060, 1102], "ζ = 1/2": [109, 109, 133, 133, 140, 140, 141, 141, 158, 158, 170, 170, 172, 172, 179, 179, 180, 180, 192, 192, 194, 194, 206, 206, 214, 214, 229, 229, 232, 232, "…", 883, 883, 886, 886, 886, 886, 1081, 1081, 1094, 1094]}}, "density_of_states": {"bin_width_cm-1": 100, "percent_of_modes": [2, 16, 17, 18, 11, 8, 8, 7, 9, 1, 3, 0]}, "mean_frequency_cm-1": 450, "mean_frequency_by_element_cm-1": {"Ni": 227, "Nb": 260, "B": 792, "O": 500}, "debye_temperature_of_the_mean_frequency_K": 864, "widest_gap_cm-1": 60, "branch_groups": [{"branches": 84, "range_cm-1": [0, 555], "kinetic_energy_percent": {"O": 56, "Ni": 28, "Nb": 13}}, {"branches": 4, "range_cm-1": [595, 614], "kinetic_energy_percent": {"O": 97}}, {"branches": 16, "range_cm-1": [628, 798], "kinetic_energy_percent": {"O": 80, "B": 15}}, {"branches": 12, "range_cm-1": [808, 952], "kinetic_energy_percent": {"O": 61, "B": 36}}, {"branches": 4, "range_cm-1": [1012, 1102], "kinetic_energy_percent": {"B": 73, "O": 26}}], "zero_point_energy_meV_per_atom": 83.7, "vibrational_free_energy_meV_per_atom": {"50 K": 84, "100 K": 83, "200 K": 77, "298 K": 65, "600 K": -5, "1000 K": -151}, "vibrational_entropy_J_per_K_mol_atoms": {"50 K": 0.5, "100 K": 2.7, "200 K": 9.0, "298 K": 14.9, "600 K": 28.9, "1000 K": 40.7}, "isochoric_heat_capacity_J_per_K_mol_atoms": {"50 K": 1.4, "100 K": 5.6, "200 K": 12.7, "298 K": 17.0, "600 K": 22.2, "1000 K": 23.9}, "isochoric_specific_heat_at_298_K_J_per_g_K": 0.536, "mean_on_site_force_constant_N_per_m": {"Ni": 206, "Nb": 554, "B": 440, "O": 277}, "rms_displacement_along_one_axis_at_298_K_Å": {"Ni": 0.064, "Nb": 0.056, "B": 0.064, "O": 0.069}, "rms_displacement_along_one_axis_at_0_K_Å": {"Ni": 0.038, "Nb": 0.031, "B": 0.05, "O": 0.052}, "rms_displacement_by_axis_at_298_K_Å": {"Ni": {"a": 0.063, "b": 0.062, "c": 0.066}, "Nb": {"a": 0.053, "b": 0.06, "c": 0.054}, "B": {"a": 0.065, "b": 0.068, "c": 0.058}, "O": {"a": 0.069, "b": 0.07, "c": 0.069}}}, "ground_state": {"method": "r²SCAN+U", "program": "dft", "energy_above_hull_meV_per_atom": 0, "magnetic_order": "antiferromagnetic"}, "notes_on_the_results": {"notes": ["The zone's boundary is listed only where a wave doubles the cell. The softest mode there has 38% of its kinetic energy on Ni, 31% on Nb and 28% on O, and moves the atoms mostly along b.", "The forces are those of its calculated antiferromagnetic order at 0 K."]}, "run_times": {"this_property": ["r²SCAN+U single point, 147 runs (spin-polarised): from 35 s (40 atoms, 48 k-points) to 2.3 min (80 atoms, 24 k-points) on 16 vCPUs (AMD EPYC), summing to 3.8 h.", "PBEsol+U single point, 2 runs (40 atoms, spin-polarised): 18 s (45 k-points) and 33 s (108 k-points) on 16 vCPUs (AMD EPYC).", "PBEsol+U relaxation (40 atoms, 45 k-points, spin-polarised, 6 steps): 30 s on 16 vCPUs (AMD EPYC).", "PBEsol+U single point with band energies, 3 runs (40 atoms, 108 k-points, spin-polarised): from 40 s (bands at 20 k-points) to 54 s (bands at 70 k-points) on 16 vCPUs (AMD EPYC), summing to 2.3 min.", "PBEsol+U DFPT permittivity and Born charges with their ground state (40 atoms, 45 k-points, further k-points of its own for the field's response, spin-polarised): 2.3 min on 16 vCPUs (AMD EPYC).", "phonopy, phonon spectrum and thermal properties from given force constants (40 atoms): 20 s on 4 vCPUs (Intel Xeon).", "phonopy, phonon density of states from given force constants (40 atoms): 3 s on 4 vCPUs (Intel Xeon).", "phonopy, phonon dispersion from given force constants (40 atoms): 3 s on 4 vCPUs (Intel Xeon).", "Together these used 63 vCPU-hours."]}}